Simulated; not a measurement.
{"formula": "SrTiO3", "space_group": "Pm-3m", "property": "a dopant's or impurity's charge states, levels and formation energy", "of": {"defect": "B on O's site"}, "series": ["Guests on O's site in SrTiO3 (Pm-3m)", "B on O's site in different crystals"], "results": {"r²SCAN": {"method": {"name": "r²SCAN supercell at one k-point, searched from several starting structures in PBEsol, corrected for its size, and set against HSE06's band edges, with the energies of the states that are stable or nearly so from a larger supercell of 130 atoms", "program": "VASP 6.6.1 for the supercells and the alignment of the band edges, and our DFT code for the host's permittivities, gap in HSE06 and competing phases, with our own scripts for the search, the relaxations and the size correction", "known_error": "As it's run here, against 16 measured levels of s and p elements on a site (12 in Si or Ge), this method was 0.09 eV off on average, or 7% of the gap (34% at worst), where guessing mid-gap is 31% off. That passed our mark. It gave no value for 2 more. The tests of the method as it's run here weren't blind: the calculation, and our rules for which values count, were refined after results on those cases had been seen, though nothing was fitted to them. Formation energies were checked only for 8 interstitial 3d metals in Si, and were 0.43 eV (16%) from measured ones on average, and mostly too low.", "formation_energies": "They are VASP's, all lowered by 0.39 eV, which is our DFT code's difference from it on single points at a charge of +5, each with its own elements. That is because VASP's PAW files here are lighter. The codes' difference can change with the guest's valence and bonds, so at another charge most of that shift may not apply."}, "values": {"host_band_gap_in_HSE06_eV": 3.33, "stable_charges": [5, 4, 3, 2, 1, 0], "transition_levels": [{"charges": "+5/+4", "rests_on": "a hydrogen-like model with r²SCAN's band mass", "above_valence_band_eV": 3.31, "below_conduction_band_eV": 0.02, "kind": "shallow donor"}, {"charges": "+4/+3", "rests_on": "a hydrogen-like model with r²SCAN's band mass", "above_valence_band_eV": 3.31, "below_conduction_band_eV": 0.02, "kind": "shallow donor"}, {"charges": "+3/+2", "rests_on": "a hydrogen-like model with r²SCAN's band mass", "above_valence_band_eV": 3.32, "below_conduction_band_eV": 0.01, "kind": "shallow donor"}, {"charges": "+2/+1", "rests_on": "a hydrogen-like model with r²SCAN's band mass", "above_valence_band_eV": 3.33, "below_conduction_band_eV": 0.0, "kind": "shallow donor"}, {"charges": "+1/0", "rests_on": "a hydrogen-like model with r²SCAN's band mass", "above_valence_band_eV": 3.33, "below_conduction_band_eV": 0.0, "kind": "shallow donor"}], "formation_energy_with_fermi_level_at_valence_band_top_eV": {"+5": -13.11, "+4": -9.81, "+3": -6.49, "+2": -3.17, "+1": 0.16, "0": 3.49}, "formation_energy_with_fermi_level_in_mid_gap_eV": -4.79, "growth_for_these_energies": {"favours_the_defect": "most", "chemical_potentials_from_elements_at_0_K_eV": {"B": -0.77, "O": -4.62}, "in_equilibrium_with": ["solid TiB₂ from the Materials Project", "solid Sr₄Ti₃O₁₀ from the Materials Project"]}}, "bader_charges": {"method": "Bader's partition of r²SCAN's density in our DFT code, on VASP's structures and spins, in units of e. They are usually much smaller than formal charges.", "by_the_cell's_charge": {"+5": {"guest": 2.37, "atom_that_it_replaces": -1.32, "nearest_neighbours": [{"element": "O", "count": 3, "mean_charge": -1.53, "in_the_perfect_crystal": -1.32}]}}}, "second_code": {"method": "Our DFT code repeated the stable states in r²SCAN as single points on VASP's structures and spins, with its own PAW files and its own energies of the elements. It then searched each for a lower electronic state, with the spin free and the atoms held. The structures, the band edges, any change in a larger supercell and any hydrogen-like estimate are taken from the first calculation, so those aren't checked.", "formation_energy_from_the_elements_in_mid_gap": {"dft_eV": -0.93, "difference_as_percent": -73.0}, "search_by_charge": {"+5": "It found no state more than 0.05 eV lower."}}}, "HSE06": {"method": {"name": "HSE06 supercell at one k-point, with the atoms relaxed from where r²SCAN left them after a search in PBEsol, and corrected for its size, with r²SCAN's changes of energy in a larger supercell of 130 atoms", "program": "Our DFT code, after the semilocal runs in VASP 6.6.1, with our own scripts for the search, the relaxations and the size correction", "known_error": "As it's run here, against 18 measured levels of s and p elements on a site (13 in Si or Ge), this method was 0.08 eV off on average, or 9% of the gap (36% at worst), and mostly too high, where guessing mid-gap is 32% off. That passed our mark. The tests of the method as it's run here weren't blind: the calculation, and our rules for which values count, were refined after results on those cases had been seen, though nothing was fitted to them."}, "values": {"host_band_gap_eV": 3.33, "stable_charges": [5, 4, 3, 2, 1, 0], "transition_levels": [{"charges": "+5/+4", "rests_on": "a hydrogen-like model with r²SCAN's band mass", "above_valence_band_eV": 3.31, "below_conduction_band_eV": 0.03, "kind": "shallow donor"}, {"charges": "+4/+3", "rests_on": "a hydrogen-like model with r²SCAN's band mass", "above_valence_band_eV": 3.31, "below_conduction_band_eV": 0.02, "kind": "shallow donor"}, {"charges": "+3/+2", "rests_on": "a hydrogen-like model with r²SCAN's band mass", "above_valence_band_eV": 3.33, "below_conduction_band_eV": 0.0, "kind": "shallow donor"}, {"charges": "+2/+1", "rests_on": "a hydrogen-like model with r²SCAN's band mass", "above_valence_band_eV": 3.33, "below_conduction_band_eV": 0.0, "kind": "shallow donor"}, {"charges": "+1/0", "rests_on": "a hydrogen-like model with r²SCAN's band mass", "above_valence_band_eV": 3.33, "below_conduction_band_eV": 0.0, "kind": "shallow donor"}]}}, "DD-RSH-CAM": {"method": {"name": "DD-RSH-CAM supercell at one k-point, with the atoms relaxed from where r²SCAN left them after a search in PBEsol, and corrected for its size, with r²SCAN's changes of energy in a larger supercell of 130 atoms", "program": "Our DFT code, after the semilocal runs in VASP 6.6.1, with our own scripts for the search, the relaxations and the size correction", "known_error": "As it's run here, against 16 measured levels of s and p elements on a site (13 in Si or Ge), this method was 0.10 eV off on average, or 10% of the gap (42% at worst), and mostly too high, where guessing mid-gap is 31% off. That passed our mark. It gave no value for 2 more. The tests of the method as it's run here weren't blind: the calculation, and our rules for which values count, were refined after results on those cases had been seen, though nothing was fitted to them."}, "values": {"host_band_gap_eV": 4.27, "stable_charges": [5, -3], "further_charges_may_be_stable": true, "transition_levels": [{"charges": "+5/-3", "above_valence_band_eV": 4.23, "below_conduction_band_eV": 0.03}]}}}, "formation_energy_from_the_elements_in_mid_gap": {"about": "The guest comes from its element at 0 K, and any atom that it replaces returns to its own, so no compound limits their chemical potentials. The Fermi level is in the middle of HSE06's gap, and each method has its own lowest charge there. The elements have r²SCAN's structures and magnetic orders in each method, but for weak moments and moves worth under 0.05 eV, and any change that r²SCAN found in a larger supercell is added in each. Unless it's noted otherwise, the r²SCAN and rev-vdW-DF2 values are VASP's, shifted by our DFT code's difference from it on single points in r²SCAN. The HSE06 value comes from the same code and supercells as its levels, with no dispersion forces. The rev-vdW-DF2 value comes from single points in VASP on r²SCAN's structures and spins, at each charge within 0.5 eV of the lowest in r²SCAN. HSE06's and rev-vdW-DF2's formation energies haven't been checked against measurements. The shift of VASP's values is 0.39 eV downwards.", "r²SCAN": {"program": "VASP, shifted towards our DFT code", "charge": 5, "energy_eV": -0.93}, "HSE06": {"program": "our DFT code", "charge": 5, "energy_eV": -1.61, "by_charge_with_fermi_level_at_valence_band_top_eV": {"+5": -9.94}}, "rev-vdW-DF2": {"program": "VASP, shifted towards our DFT code", "charge": 5, "energy_eV": -0.62}, "agreement": {"on_the_sign": "they agree", "spread_eV": 0.99, "spread_as_percent_of_the_mean_size": 94}}, "explaining_quantities": {"about": "These are for the first supercell, and the charges that came out stable, except those whose energy is only an estimate. Each functional relaxes from the last one's structure, and stops once it's predicted to gain under 8 meV more (16 in r²SCAN, after its first step), so distances may be a few hundredths of an Å off its own minimum, or still the last one's. One k-point can split bonds that should be equal, by as much as 6% for a soft centre in a narrow gap, and so a splitting of that size doesn't show a real distortion. A guest's move off its site may be false too. Orbitals are Kohn–Sham ones at the supercell's one k-point, which misses the band edges, and count from that functional's own valence-band top with no correction for the cell's charge, so they aren't transition levels. The nearest atoms needn't all be bonded.", "host_band_edges_on_r²SCAN's_structure_with_the_mean_potentials_aligned": {"r²SCAN": {"valence_band_top_eV": 0.0, "conduction_band_bottom_eV": 2.24}, "HSE06": {"valence_band_top_eV": -0.7, "conduction_band_bottom_eV": 2.63}}, "r²SCAN": {"moments_and_shares": "within VASP's atomic spheres", "nearest_atoms_of_the_replaced_atom_Å": {"Ti": [1.95, 1.95]}, "by_charge": {"+5": {"no_atom_moved_in_this_functional": true, "nearest_atoms_Å": {"O": [1.38, 1.38]}, "guest_off_its_site_Å": 2.58, "largest_move_of_a_host_atom_Å": 0.74, "the_cell's_moment_μB": 0, "highest_filled_orbital": {"eV": -0.27, "percent_on_the_guest": 0}, "lowest_empty_orbital": {"eV": 2.59, "percent_on_the_guest": 0}}}}, "HSE06": {"moments_and_shares": "Hirshfeld's and Voronoi's, in our DFT code", "nearest_atoms_of_the_replaced_atom_Å": {"Ti": [1.95, 1.95]}, "by_charge": {"+5": {"guest_off_its_site_Å": 2.57, "largest_move_of_a_host_atom_Å": 0.75, "the_cell's_moment_μB": 0, "highest_filled_orbital": {"eV": -0.25, "percent_on_the_guest": 0}, "lowest_empty_orbital": {"eV": 3.78, "percent_on_the_guest": 0}}}}, "DD-RSH-CAM": {"moments_and_shares": "Hirshfeld's and Voronoi's, in our DFT code", "nearest_atoms_of_the_replaced_atom_Å": {"Ti": [1.95, 1.95]}, "by_charge": {"+5": {"guest_off_its_site_Å": 2.55, "largest_move_of_a_host_atom_Å": 0.75, "the_cell's_moment_μB": 0, "highest_filled_orbital": {"eV": -0.23, "percent_on_the_guest": 0}, "lowest_empty_orbital": {"eV": 4.75, "percent_on_the_guest": 0}}, "-3": {"nearest_atoms_Å": {"Ti": [1.95, 1.95]}, "guest_off_its_site_Å": 0.12, "largest_move_of_a_host_atom_Å": 0.33, "the_cell's_moment_μB": 0, "highest_filled_orbital": {"eV": 3.24, "percent_on_the_guest": 39}, "lowest_empty_orbital": {"eV": 4.98, "percent_on_the_guest": 0}}}}}, "structure": {"host": {"relaxed_in": "r²SCAN", "relaxed_by": "our DFT code", "cell": {"a": 3.907}, "sites": [["Sr", "1a", 0, 0, 0], ["Ti", "1b", 0.5, 0.5, 0.5], ["O", "3c", 0, 0.5, 0.5]], "starting_structure": "a measured one from the Crystallography Open Database"}, "defect_in_r²SCAN": {"supercell_vectors_Å": [[3.907, 7.813, 3.907], [3.907, 3.907, -7.813], [-3.907, 7.813, -3.907]], "the_16_nearest_atoms_from_the_guest_by_charge_Å": {"+5": [["O", 1.2, 0.0, -0.66], ["O", -1.23, -0.01, -0.63], ["O", 0.0, 0.0, 1.38], ["Sr", -0.02, 2.39, -0.69], ["Sr", -0.01, -2.4, -0.68], ["Ti", -2.1, 0.01, 1.43], ["Ti", 2.1, 0.01, 1.47], ["O", 1.92, -1.93, 1.26], ["O", 1.92, 1.93, 1.26], ["O", -1.97, 1.96, 1.28], ["O", -1.98, -1.95, 1.28], ["Ti", 2.06, 0.01, -2.61], ["Ti", -2.08, 0.0, -2.61], ["O", -1.8, 1.89, -2.5], ["O", -1.78, -1.91, -2.5], ["O", 1.78, 1.91, -2.52]]}}}, "notes": {"on all the methods": ["The perfect crystal gains by a distortion that a defect or a carrier set off in another calculation, so it is probably unstable at 0 K. These numbers count from the undistorted form, and a state whose cell has taken up that distortion comes out too low.", "Charges from +5 to −3 were calculated, in a supercell of 60 atoms whose images lie 9.6 Å apart. There, at one mean-value k-point, away from Γ, VASP relaxed 53 defect structures with PBEsol, and then, with r²SCAN, the best at each charge that the defect held. A relaxation stops, often at its first step in the second functional, once it is predicted to gain under 4 meV more in the first or 8 meV in the second (16 after its first step), and that gain is counted. One that runs out of steps may have up to 50 meV left. The size correction (after Kumagai and Oba) uses a static permittivity taken as over 200. In our DFT code's perturbation theory with r²SCAN a polar vibration is imaginary, at 91i cm⁻¹, so the crystal has no static permittivity of its own, and that vibration is taken as real and very soft. Of the structures in PBEsol, 16 began from random distortions, at charges of +5 and +3. Where PBEsol left other forms near the best there, the lowest few were relaxed in r²SCAN too. Last, four in PBEsol began from the best structure of a nearby charge. That stage found no clearly lower state that is counted.", "At a charge of +5 it has moved so far that it is really an interstitial beside a vacancy.", "Only the nearest neighbours are listed, so longer bonds may be left out.", "Every value leaves out spin–orbit coupling, which in r²SCAN narrows the host's gap by 0.02 eV (1%).", "The host was relaxed with its symmetry kept. On a coarser k-mesh that both codes took, VASP's gap with the supercell's PAW files differs from our DFT code's in HSE06 by −0.077 eV (−2.3%), and in DD-RSH-CAM by −0.089 eV (−2.1%). The conduction-band bottom is set by our DFT code's gap, so depths below it from VASP's cells would change by as much against VASP's own.", "DD-RSH-CAM's share of exact exchange comes from the electronic permittivity in r²SCAN, and wasn't made self-consistent. Fitted to the screening in the random-phase approximation on r²SCAN's bands, its inverse range is 1.43 Å⁻¹.", "The search can still miss a lower structure. In 91 settled defects of a random sample, twelve further random starting structures at each charge that they held lowered the least energy at some Fermi level by over 0.1 eV in 11, in r²SCAN's first supercell. The median of those falls was 0.4 eV (17% of the gap), and the largest 1.9 eV. Counting unstable charges too, 27 of 424 states fell by over 0.1 eV. This record's values include no such further random structures.", "To scale any error here, 0.1 eV is 3% of this crystal's gap in HSE06. The tests and other runs of ours that the methods' notes cite mostly used earlier builds of the programs."], "on r²SCAN": ["Aligned by the mean electrostatic potential, HSE06's valence-band top lies 0.70 eV below r²SCAN's, and its conduction-band bottom 0.39 eV above r²SCAN's, whose gap is 2.24 eV with the supercell's settings. Unless it is said below, a deep level stays put while those edges move, so its depth changes by that edge's shift.", "With r²SCAN, VASP also relaxed the states that are stable or nearly so in a larger supercell, of 130 atoms whose images lie 12.4 Å apart, and corrected them likewise. That changed their energies by −0.09 eV at +5. The results include those changes, while the structures are the first cell's. Any other charge takes the change of the nearest one that was repeated. Counting from the valence-band top, the first cell alone gave (+5/+4) shallow, about 0.025 eV from the conduction-band bottom by a hydrogen-like model; (+4/+3) shallow, about 0.016 eV from the conduction-band bottom by a hydrogen-like model; (+3/+2) shallow, under 0.01 eV from the conduction-band bottom by a hydrogen-like model; (+2/+1) shallow, under 0.01 eV from the conduction-band bottom by a hydrogen-like model; (+1/0) shallow, under 0.01 eV from the conduction-band bottom by a hydrogen-like model.", "The level (+5/+4) is shallow: no deeper state of its electron was found by a search that began in PBEsol, and a hydrogen-like model with a calculated band mass of 0.89 free-electron masses binds it by roughly 0.025 eV. The level (+4/+3) is shallow: no deeper state of its electron was found by a search that began in PBEsol, and a hydrogen-like model with a calculated band mass of 0.89 free-electron masses binds it by roughly 0.016 eV. The level (+3/+2) is shallow: no deeper state of its electron was found by a search that began in PBEsol, and a hydrogen-like model with a calculated band mass of 0.89 free-electron masses binds it by under 0.01 eV. The level (+2/+1) is shallow: no deeper state of its electron was found by a search that began in PBEsol, and a hydrogen-like model with a calculated band mass of 0.89 free-electron masses binds it by under 0.01 eV. The level (+1/0) is shallow: no deeper state of its electron was found by a search that began in PBEsol, and a hydrogen-like model with a calculated band mass of 0.89 free-electron masses binds it by under 0.01 eV.", "At a charge of +5, it has 3 O at 1.38 Å, where O had 2 Ti at 1.95 Å (of which 2 Ti are now 3.33 Å away), and lies 2.6 Å off the site, and 2 O atoms have moved 0.7 Å towards the defect's site.", "At a charge of +3 it or the atoms near it can rearrange, but the best such structure that was found misses being stable by 0.48 eV where it comes nearest: it has 2 O at 1.39 Å, where O had 2 Ti at 1.95 Å (of which 2 Ti are now 2.33 to 2.40 Å away), and lies 1.1 Å off the site, and 2 O atoms have moved 0.7 to 0.8 Å towards the defect's site.", "At a charge of +5 the correction for the cell's size is 0.0 eV. It takes the charge as a point, and hasn't been tested here at so high a charge, so what rests on that state is less sure than usual.", "With the Fermi level at the valence-band top, the formation energy is 8.48 eV at a charge of −1, 11.63 eV at −2 and 15.03 eV at −3. By these runs those charges are never stable, and in a larger cell the defect may not keep them.", "O₂ is taken as no richer than at 1000 K and 1 bar, and all else is at 0 K. With the Fermi level less than 2.62 eV above the valence-band top its energy is below zero, so it would form until it had pushed the Fermi level back.", "In such a compound of Ti, HSE06's gap may be too wide as well as too narrow, and the levels' depths err with it. The edges' error also passes into the formation energies of charged states, and of those with a shallow or localised carrier.", "The chemical potentials rest on energies at 0 K in r²SCAN, by our DFT code, of the elements, the host and any competing phases, each relaxed within its symmetry and searched for lower magnetic states in small cells. Those phases were picked from lists of known and predicted crystals by earlier calculations and learned potentials' estimates, so one may have been missed. Unmeasured cells that seem to be only the host with a little of the guest weren't counted.", "The formation energy depends only on the difference between the two chemical potentials, and other pairs may give the same."], "on HSE06": ["Our DFT code then relaxed the perfect cell and ten of the defect's structures in HSE06, on the same lattice. The perfect cell's atoms hardly moved. The valence-band top is the perfect cell's highest level, moved by HSE06's step from its k-point to the true top, and the gap of 3.3 eV is HSE06's by our DFT code.", "At each structure's end our DFT code searched for a lower electronic state, with the net spin free. The atoms were held in that search, so it can miss a state that is lower only once they have moved. For the states that count it found none more than 0.03 eV lower.", "With r²SCAN, VASP also relaxed the states that are stable or nearly so in a larger supercell, of 130 atoms whose images lie 12.4 Å apart, and corrected them likewise. That changed their energies by −0.09 eV at +5. HSE06 wasn't run in that cell, and its energies at those charges are given the same changes. Any other charge takes the change of the nearest one that was repeated.", "As the Fermi level rises through the gap, the defect's charge goes from +5 to +4, then +3, then +2, then +1, then 0. (+5/+4) is shallow: no deeper state of its electron was found, and a hydrogen-like model with a calculated band mass of 0.89 free-electron masses binds it by roughly 0.025 eV. (+4/+3) is shallow: no deeper state of its electron was found, and a hydrogen-like model with a calculated band mass of 0.89 free-electron masses binds it by roughly 0.016 eV. (+3/+2) is shallow: no deeper state of its electron was found, and a hydrogen-like model with a calculated band mass of 0.89 free-electron masses binds it by under 0.01 eV. (+2/+1) is shallow: no deeper state of its electron was found, and a hydrogen-like model with a calculated band mass of 0.89 free-electron masses binds it by under 0.01 eV. (+1/0) is shallow: no deeper state of its electron was found, and a hydrogen-like model with a calculated band mass of 0.89 free-electron masses binds it by under 0.01 eV. No negative state was found to be stable in the gap (though the crossing (+5/−2) lies only 0.36 eV inside the conduction band).", "Counting from the valence-band top, the study from r²SCAN's energies, in the same gap, has (+5/+4) shallow, about 0.025 eV from the conduction-band bottom by a hydrogen-like model; (+4/+3) shallow, about 0.016 eV from the conduction-band bottom by a hydrogen-like model; (+3/+2) shallow, under 0.01 eV from the conduction-band bottom by a hydrogen-like model; (+2/+1) shallow, under 0.01 eV from the conduction-band bottom by a hydrogen-like model; (+1/0) shallow, under 0.01 eV from the conduction-band bottom by a hydrogen-like model.", "The defect's own relaxation in HSE06 gained 0.06 eV at +5, 0.14 eV at +4, 0.07 eV at +3, 0.06 eV at +2, 0.06 eV at +1, 0.05 eV at 0, 0.04 eV at −1, 0.08 eV at −2 and 0.11 eV at −3.", "At a charge of +5 the correction for the cell's size is −0.1 eV. It takes the charge as a point, and hasn't been tested here at so high a charge, so what rests on that state is less sure than usual.", "A shallow level's depth isn't the hybrid's own, since the model takes the mass and permittivity that the study in r²SCAN used. In such a compound of Ti, HSE06's gap may be too wide as well as too narrow, and the levels' depths err with it."], "on DD-RSH-CAM": ["Our DFT code then relaxed the perfect cell and ten of the defect's structures in DD-RSH-CAM, on the same lattice. The perfect cell's atoms hardly moved. The valence-band top is the perfect cell's highest level, moved by DD-RSH-CAM's step from its k-point to the true top, and the gap of 4.3 eV is DD-RSH-CAM's by our DFT code. DD-RSH-CAM's share of exact exchange falls from 100% at short range to 18% at long range, which is the inverse of the crystal's electronic permittivity, and is half way between at 0.3 Å. Where a band edge is made of d levels whose shell isn't full, DD-RSH-CAM's gap can be far too wide: by 1 to 3 eV in the monoxides from MnO to NiO (Liu et al., 2020, J. Phys.: Condens. Matter 32, 015502). In our tests it is 0.7 eV too wide in TiO₂, whose shell is empty, and in LiCoO₂, whose cobalt has no moment, it is 6.5 eV where HSE06 gives 4.2.", "At each structure's end our DFT code searched for a lower electronic state, with the net spin free. The atoms were held in that search, so it can miss a state that is lower only once they have moved. For the states that count it found none more than 0.03 eV lower.", "With r²SCAN, VASP also relaxed the states that are stable or nearly so in a larger supercell, of 130 atoms whose images lie 12.4 Å apart, and corrected them likewise. That changed their energies by −0.09 eV at +5. DD-RSH-CAM wasn't run in that cell, and its energies at those charges are given the same changes. Any other charge takes the change of the nearest one that was repeated.", "As the Fermi level rises through the gap, the defect's charge goes from +5 to −3. (+5/−3) lies 4.23 eV above the valence-band top and 0.03 eV below the conduction-band bottom. It takes more than one electron at once (negative U), and there the charge +4 lies 0.01 eV higher by a hydrogen-like estimate, +3 lies 0.03 eV higher by a hydrogen-like estimate, +2 lies 0.05 eV higher by a hydrogen-like estimate, +1 lies 0.08 eV higher by a hydrogen-like estimate, 0 lies 0.11 eV higher by a hydrogen-like estimate, −1 lies 0.41 eV higher and −2 lies 0.13 eV higher.", "Counting from the valence-band top, the study from r²SCAN's energies, in HSE06's gap of 3.3 eV, has (+5/+4) shallow, about 0.025 eV from the conduction-band bottom by a hydrogen-like model; (+4/+3) shallow, about 0.016 eV from the conduction-band bottom by a hydrogen-like model; (+3/+2) shallow, under 0.01 eV from the conduction-band bottom by a hydrogen-like model; (+2/+1) shallow, under 0.01 eV from the conduction-band bottom by a hydrogen-like model; (+1/0) shallow, under 0.01 eV from the conduction-band bottom by a hydrogen-like model.", "At a charge of −3, it has 2 Ti at 1.95 Å, where O had 2 Ti at 1.95 Å.", "The defect's own relaxation in DD-RSH-CAM gained 0.12 eV at +5, 0.53 eV at +4, 0.16 eV at +3, 0.13 eV at +2, 0.14 eV at +1, 0.12 eV at 0, 0.10 eV at −1, 0.16 eV at −2 and 0.21 eV at −3.", "The following capture's numbers are only for information, and aren't settled, since one of its two states isn't counted as stable. At a charge of −3 the defect can capture a hole from the valence-band top, which frees 4.11 eV. The atoms then move, by 1.3 amu^½ Å in mass-weighted distance, and give 0.71 eV to phonons, so the emission peaks at 3.40 eV. Of that relaxation, 0.40 eV is the correction for the cell's size, mostly for the ions' polarisation beyond it. The motion and its forces are only those within the cell. By the forces that set off that motion, the phonons' mean energy is 66 meV, and so the Huang–Rhys factor is 11. That makes the band 0.51 eV wide at half its height in the cold, and 0.55 eV at 300 K. The two states' parabolas cross 4.1 eV up, which is the classical barrier to capture without light. Any error in DD-RSH-CAM's gap passes into these energies. This capture is at the level (−2/−3), 4.11 eV above the valence-band top and 0.16 eV below the conduction-band bottom. That isn't among the levels above, since the state at a charge of −2 misses being stable by 0.13 eV where it comes nearest. In that state, with one unpaired electron and 39% of the atoms' spin on one B, it has 2 Ti at 2.01 Å and 2 Sr at 2.77 Å, where O had 2 Ti at 1.95 Å and 2 Sr at 2.76 Å.", "That near the conduction-band bottom, and at so high a charge, (+5/−3) may not lie in the gap at all, given the error of the correction for the cell's size. At a charge of +5 the correction for the cell's size is −0.2 eV. It takes the charge as a point, and hasn't been tested here at so high a charge, so what rests on that state is less sure than usual.", "A charge of +4, +3, +2, +1 or 0 came out stable in r²SCAN, and here its energy is only an estimate, so the level that skips it may be false."]}, "run_times": ["HSE06 single point, with a search for lower states, in our DFT code (60 atoms): 207 s on 8 vCPUs (AMD EPYC).", "HSE06 relaxation, with a search for lower states, in our DFT code, 11 runs (60 atoms): 86 to 2,772 s each on 8 vCPUs (AMD EPYC, Intel Xeon).", "HSE06 band edges of the host in our DFT code (5 atoms): 6 s on 16 vCPUs (AMD EPYC).", "DD-RSH-CAM single point, with a search for lower states, in our DFT code, 2 runs (60 atoms): 386 to 1,891 s each on 8 vCPUs (AMD EPYC).", "DD-RSH-CAM relaxation, with a search for lower states, in our DFT code, 11 runs (60 atoms): 120 to 2,748 s each on 8 vCPUs (AMD EPYC, Intel Xeon).", "DD-RSH-CAM band edges of the host in our DFT code (5 atoms): 7 s on 16 vCPUs (AMD EPYC).", "HSE06 single point of a reference in our DFT code, 2 runs (2 to 12 atoms): 10 to 20 s each on 8 vCPUs (AMD EPYC).", "r²SCAN single point, with a search for lower states, in our DFT code, 2 runs (60 atoms): 43 to 83 s each on 8 vCPUs (AMD EPYC, Intel Xeon).", "r²SCAN single point of a reference in our DFT code, 2 runs (2 to 12 atoms): 4 to 9 s each on 8 vCPUs (AMD EPYC)."]}